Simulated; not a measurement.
{"formula": "FeCo3", "space_group": "P4/nmm", "property": "optical response and colour of a metal", "method": {"name": "r²SCAN", "program": "dft", "known_error": "In our tests on 21 metals, its reflectance near 633 nm missed the measured one by 4 percentage points in the median, but by 19 to 28 in copper, TiN and AuAl₂, and in an earlier test by 38 in VN."}, "notes": ["The spectrum is that of independent particles, without local fields or spin–orbit coupling. The free electrons' damping isn't calculated, but taken as 0.1 eV. The transitions between bands are smeared by 0.1 eV, and their lifetimes, which would smooth peaks and dips, are left out.", "A reflectance is a flat surface's at normal incidence, and the colour is that of its mirror reflection in daylight. They and ε are means over polarisations. The film is free-standing and has that mean ε, and the sunlight is AM1.5G. The sphere is far smaller than the wavelength, and a value for a range is a mean over photon energy. The dip is the lowest clear local minimum from 390 to 750 nm, and its place is only rough.", "These are the figures of the magnetic order that is given, and can change much with that order. The plasma energy and colour can be far off if the moments are false.", "The lowest plasmon is taken as the first energy at which ε₁ rises through zero with an ε₂ under 2, or under 5 if that zero is sharp. The strongest peak of energy loss can lie far higher. Over 8 eV ε₁ often grazes zero, so the plasmon can be many eV wide, and another zero could have counted. Its energy hasn't been tested against measurement.", "The remaining notes are on the crystal's structure and ground state.", "r²SCAN puts the magnetic metals Cr, Fe and Co too low in energy beside many of their compounds, so one that has been made can seem unstable, most of all where that element is among its competing phases.", "r²SCAN can give a metal moments that are too large, or that the real one lacks, and can choose the wrong order."], "values": {"unscreened_plasma_energy_of_free_electrons_eV": 7.24, "least_unscreened_plasma_energy_over_polarisations_eV": 6.85, "polarisation_of_plasmon_and_onset": "none, as they are those of the mean ε", "lowest_plasmon_eV": 15.64, "interband_onset_eV": null, "reflectance_percent": {"450 nm": 51, "550 nm": 48, "633 nm": 53, "650 nm": 54}, "permittivity_at_633_nm": {"ε1": -3.0, "ε2": 14}, "dip_in_reflectance": {"wavelength_nm": 560, "reflectance_percent": 48}, "interband_ε2": {"0.5 eV": 71, "0.75 eV": 27, "1 eV": 17, "1.25 eV": 9.7, "1.5 eV": 11, "2 eV": 14, "3 eV": 19, "5 eV": 4.4}, "plasmonic_quality_−ε1/ε2_at_633_nm": 0.21, "colour_CIELAB": {"L*": 76, "a*": 2, "b*": -2, "C*": 3}, "sunlight_absorbed_by_an_opaque_piece_percent": 33, "daylight_through_a_10_nm_film_percent": 28, "width_of_hyperbolic_range_eV": 0.0, "absorption_of_a_small_sphere_in_water_um2_per_um3": {"400 to 700 nm": 15, "700 to 1350 nm": 5.5}, "mean_interband_ε2_from_800_to_2500_nm": 22}, "structure": {"origin_choice": 2, "cell": {"a": 2.813, "c": 11.301}, "sites": [["Fe", "2c", 0.25, 0.25, 0.1879], ["Co", "2c", 0.25, 0.25, 0.4399], ["Co", "2c", 0.25, 0.25, 0.6863], ["Co", "2c", 0.25, 0.25, 0.9364]], "relaxed_in": "r²SCAN", "starting_structure": "a calculated one from the Alexandria database"}, "ground_state": {"method": "r²SCAN", "program": "dft", "energy_above_hull_meV_per_atom": 6, "magnetic_order": "ferromagnetic"}, "notes_on_the_results": {"notes": ["The free electrons' plasma energy is 7.24 eV (7.4 across c and 6.8 along c). The mean ε₁ first rises through zero at 2.15 eV, but with an ε₂ of 14 that is too damped to count as a plasmon. The lowest zero that is sharp, or has little loss, is the plasmon at 15.64 eV.", "Up to 8 eV, the mean ε₂ of the transitions between bands has local peaks of 20 at 3.2 eV and 6.9 at 7.3 eV. It is already over 1 at 0.3 eV, the lowest energy that is looked at, so no onset is given. A clear window, in which it stays under 1 just above the plasmon, is looked for only where the plasmon lies under 5 eV.", "At 633 nm, depending on the polarisation, it reflects 54% across c and 51% along c, a contrast of 3 points.", "The absorption of a small sphere of it in water has no strong, clear peak between 0.5 and 5 eV, but rises to 112 μm² per μm³ by 5 eV. The sphere's plasmon needs ε₁ near −3.5 and a small ε₂.", "From 2.74 eV to 3.05 eV, ε₁ is negative for one polarisation and positive for another, and that is the widest of several such stretches. But to count as hyperbolic it has to be larger in size than ε₂ in both, and no such range is 0.05 eV wide. Within that stretch it comes nearest at 2.91 eV, where ε is 1.5 + 18i across c and −1.6 + 20i along c."]}, "run_times": {"this_property": ["r²SCAN single point with independent-particle optics (8 atoms, 972 k-points, 150 bands, k·p interpolation between the k-points, spin-polarised): 5.3 min on 4 vCPUs (AMD EPYC)."]}}